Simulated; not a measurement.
{"formula": "CsPbI3", "space_group": "Pnma", "property": "electric field gradients and quadrupole couplings", "method": {"name": "r²SCAN+rVV10", "program": "dft", "known_error": "In our tests on 74 crystals, 83 quadrupole couplings of various elements lay typically 10% from the measured ones, and within 25% four times in five, though small ones can be far off."}, "notes": ["The gradients are for atoms at rest. Vzz is the tensor's principal value of largest size. A coupling is the size of eQVzz/h, for the isotope's tabulated quadrupole moment Q (Stone, IAEA, INDC(NDS)-0833, 2021). A site's number counts its element's sites in the structure's order.", "Spin–orbit coupling is left out, which can move the gradients at and beside Pb and I. In our tests it moved some heavy elements' by next to nothing, and Bi's in Bi₂Se₃ by over half.", "We haven't compared a gradient at Pb with measurement, so the known error doesn't cover it.", "The remaining notes are on the crystal's structure and ground state.", "A real form can lie above another if it is made at high pressure or temperature. DFT can also misrank two forms, as r²SCAN puts rutile above anatase, and hcp Co above bcc.", "Without spin–orbit coupling, the gap in r²SCAN+rVV10 of a halide of Tl or Pb is typically about 10% too narrow.", "With spin–orbit coupling a gap in r²SCAN+rVV10 is usually too narrow, so it needn't be nearer the real one than the gap without."], "caution": "The crystal's structure or ground state is in some doubt; see the notes after the results.", "structure": {"cell": {"a": 9.057, "b": 12.462, "c": 8.275}, "sites": [["Cs", "4c", 0.09, 0.25, 0.4608], ["Pb", "4a", 0, 0, 0], ["I", "4c", 0.4975, 0.25, 0.5826], ["I", "8d", 0.1898, 0.5392, 0.6788]], "relaxed_in": "r²SCAN+rVV10", "starting_structure": "a measured one from the Crystallography Open Database"}, "values": {"sites": {"Cs": {"Vzz_1e21_V_per_m2": 1.69, "asymmetry": 0.66, "isotope": "133Cs", "quadrupole_coupling_size_MHz": 0.14, "highest_NQR_line_MHz": 0.029}, "Pb": {"Vzz_1e21_V_per_m2": 2.99, "asymmetry": 0.56}, "I1": {"Vzz_1e21_V_per_m2": 32.2, "asymmetry": 0.24, "Vzz_axis": "along b", "isotope": "127I", "quadrupole_coupling_size_MHz": 535, "highest_NQR_line_MHz": 159}, "I2": {"Vzz_1e21_V_per_m2": 30.1, "asymmetry": 0.05, "Vzz_axis": "at 20° to its shortest bond (to Pb)", "isotope": "127I", "quadrupole_coupling_size_MHz": 501, "highest_NQR_line_MHz": 150}}}, "ground_state": {"method": "r²SCAN+rVV10", "program": "dft", "energy_above_hull_meV_per_atom": 26, "magnetic_order": "none"}, "notes_on_the_results": {"notes": ["By Löwdin's projections, I1's p orbital along the axis of Vzz holds 1.60 electrons, and the two across it 1.86 each on average; I2's p orbital along the axis of Vzz holds 1.62 electrons, and the two across it 1.85 each on average. These counts move charge from anions to cations, so they compare only between sites with like neighbours, and to about 0.03 electron. In our tests such counts followed large changes of a gradient, but not always those of about 10%.", "The remaining notes are on the crystal's structure and ground state.", "The crystal lies 26 meV per atom above another structure of this formula, a measured one (COD 4127358) in space group Pnma too but with its atoms arranged differently.", "The ground state's band edges weren't searched for again with spin–orbit coupling, so its gap with that may be too wide."]}, "run_times": {"this_property": ["r²SCAN+rVV10 single point with electric field gradients (20 atoms, 54 k-points): 23 s on 16 vCPUs (AMD EPYC).", "r²SCAN+rVV10 single point (20 atoms, 54 k-points): 31 s on 16 vCPUs (AMD EPYC).", "Together these used 14 vCPU-minutes."]}}